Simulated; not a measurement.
{"material": "amorphous Hf₆₂Ti₃₈ oxide", "family": "amorphous high-κ oxides", "design": {"base": "Hf", "second": "Ti", "second_percent": 38, "third": null, "third_percent": 0, "fourth": null, "fourth_percent": 0, "nitrogen": 0}, "nominal_atomic_percent": {"Hf": 20.67, "O": 66.67, "Ti": 12.67}, "method": "One cell of this glass, which learned potentials quenched from the melt and DFT then relaxed. One cell's values scatter about the glass's. Springs kept the hot anions from pairing. So fast a quench leaves more disorder than a real glass has, and the composition may really crystallise or unmix. VASP then calculated the cells in r²SCAN+rVV10 at one k-point, without spin. A learned potential proposes how the ions follow a strain or a field, and directions in which it slides are pinned. That can leave one cell's modulus a fifth too high. The moduli are Voigt's averages, an upper bound. Neighbours are counted within 1.32 times the cation's usual distance to its three nearest anions, and their means are over the cations. The mean bond length averages each kind of bond's median. The formation energy is from the elements' crystals and molecules, with no correction. The electrons' responses are plain r²SCAN's. The spectrum is of independent electrons on a finer mesh, with the empty bands raised by HSE06's shift. Tauc's line is fitted where α is 30,000 to 200,000 per cm, and no gap is given where it ends well below the cells' lowest transitions. The index is at 633 nm, from ε∞ in a finite field, with that spectrum's dispersion.", "check_against_measurements": {"summary": "Against measurements on dense films and bulk glasses of oxides and oxynitrides, this method's mean error, and its root-mean-square error in a change, were: density 1% low and 5% (45 cases); Young's modulus 18% low and 21% (29 cases); index 1% high and 3% (34 cases); dielectric constant κ 3% low and 37% (76 cases); Tauc gap 13% low and 23% (31 cases, and 1 with no value). Over amorphous materials of all sorts, they were 1% high and 2% for 50 bond lengths, and 1% high and 13% for 53 coordination numbers. No formation energy or thermal conductivity was compared.", "properties": {"density": {"bar": "met", "least_change_taken_as_resolved": "12%"}, "Young's modulus": {"bar": "missed, with an error in a change of 21% (23% among films), against a bar of 11% and 64% for predicting no change", "least_change_taken_as_resolved": "26%"}, "refractive index": {"bar": "missed, with an error in a change of 4.1% among films, against a bar of 3.5% and 19% for predicting no change", "least_change_taken_as_resolved": "7%"}, "dielectric constant κ": {"bar": "missed, with an error in a change of 37% (45% among films), against a bar of 15% and 90% for predicting no change", "least_change_taken_as_resolved": "57%"}, "Tauc gap": {"bar": "missed, with an error in a change of 23%, against a bar of 9% and 39% for predicting no change", "least_change_taken_as_resolved": "26%"}, "mean bond length": {"bar": "missed, with an error in a change of 2.7% among films, against a bar of 2% and 22% for predicting no change", "least_change_taken_as_resolved": "4%"}, "mean coordination number": {"bar": "missed, with an error in a change of 13% (15% among films), against a bar of 10% and 69% for predicting no change", "least_change_taken_as_resolved": "17%"}}}, "atoms_in_the_cell": {"Hf": 21, "O": 68, "Ti": 13}, "density_g_per_cm3": 7.203, "youngs_modulus_gpa": 123.178, "mean_coordination": 5.912, "mean_bond_length_angstrom": 2.04, "formation_energy_ev_per_atom": -3.548, "static_dielectric_constant": 17.998, "refractive_index": 2.157, "tauc_gap_ev": 4.53, "bulk_modulus_gpa": 110.795, "shear_modulus_gpa": 46.846, "electronic_dielectric_constant": 4.471, "hse06_gap_between_levels_at_gamma_ev": 3.865, "failures": [], "structure_from_the_learned_potential": {"cubic_cell_side_angstrom": 10.791, "positions_angstrom": {"Hf": [[5.237, 10.288, 10.231], [0.534, 5.778, 2.513], [6.211, 5.099, 1.147], [3.642, 1.475, 5.265], [6.726, 5.737, 8.45], [3.666, 0.201, 2.256], [7.142, 8.467, 5.857], [8.982, 3.213, 2.213], [1.894, 6.135, 7.9], [7.187, 4.026, 4.811], [2.357, 10.047, 7.386], [7.964, 9.064, 9.13], [9.493, 1.663, 10.033], [1.707, 2.91, 3.007], [0.723, 8.903, 2.613], [5.707, 8.335, 1.966], [1.696, 2.645, 7.949], [4.147, 5.075, 3.624], [6.265, 1.723, 7.923], [10.131, 5.497, 9.696], [0.267, 0.999, 4.807]], "O": [[7.774, 3.98, 0.887], [7.762, 10.639, 3.169], [0.262, 6.973, 7.139], [4.114, 8.523, 0.379], [7.786, 2.428, 3.652], [1.192, 6.233, 9.771], [1.636, 9.034, 9.754], [2.039, 0.664, 8.766], [4.749, 4.002, 0.448], [8.658, 4.944, 3.412], [9.796, 9.363, 1.227], [8.129, 2.237, 8.45], [1.894, 10.095, 1.579], [0.429, 1.118, 0.095], [5.295, 1.611, 9.773], [10.565, 1.861, 8.031], [8.595, 1.401, 1.001], [9.071, 7.46, 9.871], [6.642, 10.613, 8.707], [8.639, 5.154, 8.308], [0.37, 4.38, 7.994], [6.809, 8.147, 3.784], [3.476, 0.439, 0.103], [7.521, 6.973, 1.777], [2.693, 4.403, 7.155], [6.667, 7.793, 7.937], [2.368, 4.859, 2.632], [3.405, 6.952, 9.149], [6.026, 3.815, 8.13], [4.201, 9.526, 8.526], [6.69, 10.371, 5.661], [3.316, 3.243, 4.326], [4.888, 6.497, 2.136], [1.835, 1.281, 6.348], [9.936, 3.578, 10.121], [9.949, 7.426, 2.781], [4.084, 9.05, 3.241], [1.535, 8.444, 4.434], [6.348, 6.139, 10.225], [3.495, 10.227, 5.78], [2.62, 3.097, 9.655], [0.133, 3.882, 2.05], [0.465, 9.836, 6.657], [3.511, 6.597, 4.674], [2.737, 7.939, 6.947], [9.979, 5.966, 0.866], [6.821, 8.954, 0.037], [5.451, 10.439, 1.504], [9.353, 0.862, 5.877], [10.313, 1.575, 2.87], [3.201, 2.175, 1.729], [5.995, 4.393, 3.098], [7.305, 6.107, 5.288], [8.596, 9.286, 7.174], [9.085, 7.842, 5.127], [2.226, 0.875, 3.772], [1.577, 7.299, 1.513], [4.885, 5.957, 7.538], [10.409, 10.132, 3.693], [0.414, 6.012, 4.534], [0.626, 2.912, 4.678], [5.007, 0.938, 3.824], [4.195, 2.211, 7.142], [6.52, 2.181, 5.857], [5.208, 4.466, 5.417], [8.822, 3.729, 6.045], [9.398, 10.515, 9.227], [5.087, 8.19, 5.995]], "Ti": [[9.79, 10.696, 7.312], [9.414, 3.49, 7.628], [3.502, 8.364, 4.854], [4.539, 4.177, 7.016], [9.248, 0.106, 2.28], [1.698, 10.76, 10.504], [9.062, 7.587, 0.98], [3.905, 2.532, 10.749], [2.561, 7.704, 10.634], [8.199, 6.759, 3.783], [0.1, 7.5, 5.44], [4.528, 7.858, 7.747], [6.792, 0.885, 4.42]]}}, "structure_relaxed_by_dft": {"cubic_cell_side_angstrom": 10.796, "positions_angstrom": {"Hf": [[5.239, 10.305, 10.229], [0.532, 5.772, 2.51], [6.223, 5.108, 1.147], [3.666, 1.477, 5.274], [6.742, 5.744, 8.439], [3.663, 0.2, 2.265], [7.139, 8.462, 5.849], [8.986, 3.206, 2.211], [1.888, 6.144, 7.909], [7.173, 4.032, 4.802], [2.372, 10.054, 7.411], [7.962, 9.067, 9.129], [9.5, 1.671, 10.025], [1.716, 2.917, 3.023], [0.723, 8.894, 2.612], [5.695, 8.339, 1.96], [1.709, 2.648, 7.959], [4.142, 5.086, 3.633], [6.268, 1.737, 7.932], [10.133, 5.474, 9.716], [0.298, 0.981, 4.826]], "O": [[7.781, 3.984, 0.879], [7.76, 10.638, 3.162], [0.267, 7.002, 7.135], [4.105, 8.523, 0.382], [7.769, 2.432, 3.643], [1.171, 6.259, 9.767], [1.66, 9.05, 9.71], [2.069, 0.685, 8.782], [4.754, 3.995, 0.462], [8.637, 4.949, 3.398], [9.8, 9.358, 1.224], [8.145, 2.246, 8.446], [1.894, 10.093, 1.578], [0.422, 1.083, 0.091], [5.281, 1.617, 9.761], [10.584, 1.877, 8.049], [8.625, 1.404, 1.006], [9.047, 7.442, 9.877], [6.656, 10.631, 8.708], [8.642, 5.103, 8.341], [0.369, 4.391, 8.014], [6.813, 8.144, 3.778], [3.489, 0.44, 0.118], [7.514, 6.968, 1.76], [2.695, 4.414, 7.173], [6.677, 7.797, 7.935], [2.361, 4.869, 2.647], [3.394, 6.959, 9.147], [6.038, 3.825, 8.126], [4.212, 9.531, 8.532], [6.698, 10.373, 5.656], [3.334, 3.236, 4.327], [4.884, 6.496, 2.143], [1.868, 1.292, 6.364], [9.988, 3.566, 10.198], [9.946, 7.428, 2.787], [4.081, 9.047, 3.244], [1.535, 8.455, 4.435], [6.334, 6.134, 10.213], [3.497, 10.23, 5.784], [2.622, 3.126, 9.666], [0.128, 3.878, 2.081], [0.478, 9.888, 6.646], [3.507, 6.604, 4.686], [2.746, 7.957, 6.953], [9.992, 5.973, 0.871], [6.802, 8.958, 0.016], [5.447, 10.427, 1.506], [9.365, 0.874, 5.887], [10.304, 1.572, 2.901], [3.185, 2.175, 1.732], [5.988, 4.395, 3.096], [7.297, 6.118, 5.301], [8.604, 9.267, 7.168], [9.082, 7.836, 5.123], [2.236, 0.871, 3.784], [1.567, 7.305, 1.504], [4.89, 5.966, 7.549], [10.424, 10.131, 3.691], [0.41, 6.011, 4.536], [0.643, 2.9, 4.704], [5.005, 0.926, 3.816], [4.21, 2.219, 7.157], [6.501, 2.181, 5.847], [5.214, 4.485, 5.427], [8.819, 3.748, 6.021], [9.389, 10.522, 9.218], [5.09, 8.198, 5.999]], "Ti": [[9.776, 10.685, 7.306], [9.429, 3.49, 7.591], [3.494, 8.379, 4.861], [4.538, 4.185, 7.025], [9.258, 0.102, 2.288], [1.713, 10.759, 10.506], [9.062, 7.585, 0.976], [3.897, 2.539, 10.76], [2.558, 7.71, 10.631], [8.195, 6.759, 3.78], [0.096, 7.498, 5.434], [4.54, 7.855, 7.749], [6.791, 0.88, 4.412]]}}, "run_times": ["melt and quench on the learned potential PET-MAD-S 1.6, 6 runs (99 to 102 atoms): 4,121 to 4,817 s each on 4 vCPUs (Intel Xeon).", "r²SCAN+rVV10 relaxation in VASP, 6 runs (99 to 102 atoms): 651 to 1,808 s each on 16 vCPUs (AMD EPYC, Intel Xeon).", "r²SCAN response to a field in VASP, 4 runs (102 atoms): 1,065 to 2,160 s each on 16 vCPUs (AMD EPYC, Intel Xeon).", "r²SCAN+rVV10 force constants in VASP, 4 runs (102 atoms): 607 to 870 s each on 16 vCPUs (AMD EPYC, Intel Xeon).", "r²SCAN+rVV10 elastic constants in VASP, 6 runs (99 to 102 atoms): 1,079 to 1,830 s each on 16 vCPUs (AMD EPYC, Intel Xeon).", "HSE06 levels in VASP, 4 runs (102 atoms): 193 to 242 s each on 16 vCPUs (Intel Xeon).", "r²SCAN optical spectrum in VASP, 4 runs (102 atoms): 663 to 1,268 s each on 16 vCPUs (AMD EPYC, Intel Xeon)."]}